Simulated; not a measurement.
{"formula": "Cu3GeO4", "space_group": "I-42m", "property": "magnetic ground state among collinear orders", "method": {"name": "r²SCAN+U (U = 3 eV on Cu)", "program": "dft", "known_error": "It can choose the wrong order, or give one to a crystal that really has none, and on three antiferromagnets of divalent Cu in our tests, r²SCAN with a U made the strongest coupling 1.3 to 1.9 times the measured one. Its competing phases and elements may have used one too. Put on one zero, their energies agreed within 0.13 meV per atom in nine of ten, but about one magnetic run in fifty ended in another state."}, "notes": ["The moments are spins alone, and a site's is that within a sphere whose radius is about 0.4 of its atom's shortest bond.", "A label such as Cu1 counts that element's sites, in the structure's order."], "caution": "Some of these results are doubtful; see the notes after them.", "values": {"magnetic_order": "ferromagnetic", "kind_of_order_is_decided_in_this_method": false, "net_moment_μB_per_formula_unit": 1.0, "magnetisation_T": 0.12, "site_moments_μB": {"Cu1": 0.52, "Cu2": 0.12, "O": 0.06}, "spin_polarisation_at_fermi_level_percent": -100, "whole_band_gap_of_the_insulating_spin_eV": 0.37, "list_of_orders": [{"order": "parallel spins", "energy_meV_per_magnetic_atom": 0}, {"order": "spins opposed in half of the Cu1–Cu1 pairs at 4.53 Å and half at 5.58 Å", "energy_meV_per_magnetic_atom": 1.7}, {"order": "spins opposed in 1/4 of the Cu1–Cu1 pairs at 4.53 Å and 3/4 at 5.58 Å", "energy_meV_per_magnetic_atom": 5.8}, {"order": "spins opposed in all of the Cu1–Cu1 pairs at 4.53 Å and half at 5.58 Å", "energy_meV_per_magnetic_atom": 7.7}]}, "structure": {"cell": {"a": 4.534, "c": 9.146}, "sites": [["Cu", "2a", 0, 0, 0], ["Cu", "4d", 0, 0.5, 0.25], ["Ge", "2b", 0, 0, 0.5], ["O", "8i", 0.2282, 0.2282, 0.3926]], "relaxed_in": "r²SCAN+U (U = 3 eV on Cu)", "starting_structure": "a guess, made by putting other elements into a known structure and scaling its cell"}, "ground_state": {"method": "r²SCAN+U", "program": "dft", "energy_above_hull_meV_per_atom": 107}, "notes_on_the_results": {"notes": ["By their coarse meshes of k-points, the list's energies can be several meV off.", "The polarisation is averaged over about 0.1 eV, and is negative since it favours the minority spin.", "The magnetic order is undecided, since the lowest states are too close to rank with confidence. One of them has opposed spins and no net moment, and the values are for another.", "This is the lowest state found from ten collinear starts. The list's distances and energies, per magnetic atom, are from rougher runs with fewer k-points, on the structure relaxed from parallel spins. With the full k-points, and relaxed only where that promised a gain, the best other state lies 1.6 meV per magnetic atom higher. The gap depends on the order: in r²SCAN+U and on the same k-points, another state, with opposed spins and no net moment, has a gap of 0.23 eV. The list leaves out further states, from +11.1 up. The atoms that count as magnetic here are 1/3 of the Cu.", "The electrons with a U may settle in several states, and this is the lowest that a search found in this cell.", "It is a half-metal, with its gap in the majority spin.", "The crystal comes out as a metal with its U, which suits insulators: a U favours moments, and an order of charges or orbitals that would open a gap can be missed."]}}